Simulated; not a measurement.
{"formula": "Fr3CrF6", "space_group": "Fm-3m", "property": "relaxed structure and formation energy", "method": {"name": "r²SCAN+U (U = 1 eV on Cr)", "program": "dft", "known_error": "On oxides and halides with a U in our tests, it missed measured formation enthalpies by 0.03 eV per atom and volumes by 1% on average."}, "notes": ["DFT took every step of the relaxation. No distortion of lower symmetry was looked for, except any that an order of spins or orbitals brings, so the crystal may be unstable against one.", "The values with spin–orbit coupling rest on a further run, with no atom moved and the spins started along c. All the others leave it out.", "The hull is built from a list of measured and predicted phases of these elements, in the same method. Most of those were relaxed by a learned potential and then loosely by DFT, which in a few left the potential's cell as it was.", "The energies of the metals with a U, and of O₂, F₂ and Cl₂, each have a shift that is fitted to measured formation enthalpies.", "In our tests on fluorides of Cr and Co, the method favoured the metal's higher valence by about 0.2 eV per metal atom, which bears on the energy above the hull.", "A label such as Fr1 counts that element's sites, in the structure's order.", "The formation energy is relative to bcc Fr (a calculated form, as the solid has never been made), Cr's fitted energy and F₂'s fitted energy.", "Nearly all the compounds of Fr from which the hull is built are copies of like elements' compounds, so a missing competing phase is likelier than usual.", "Francium has no stable isotope, so this crystal is radioactive.", "In our tests on five chlorides and bromides, the gap in r²SCAN with a U was up to 1.5 eV too narrow. We have tested no fluoride, whose gap may be several eV too narrow.", "r²SCAN+U can choose the wrong magnetic order, or give one to a crystal that really has none."], "caution": "Some of these results are doubtful; see the notes after them.", "values": {"formation_energy_eV_per_atom": -3.043, "energy_above_hull_meV_per_atom": 0, "band_gap_eV": 4.24, "gap_is_direct": true, "least_direct_gap_eV": 4.24, "density_g_per_cm3": 6.31, "volume_Å3_per_atom": 21.99, "magnetic_order": "ferromagnetic", "kind_of_order_is_decided_in_this_method": false, "net_moment_μB_per_formula_unit": 3.0, "formation_energy_with_spin_orbit_eV_per_atom": -3.044, "band_gap_with_spin_orbit_eV": 4.22, "dimensions_of_bonding": 3, "is_polar": false, "nearest_neighbours_Å": {"Cr–F": 1.92, "Fr–F": 2.87}, "neighbours": {"Fr1": "6 F at 2.87 Å [FrF₆ octahedron]", "Fr2": "12 F at 3.42 Å [distorted FrF₁₂ cuboctahedron]", "Cr": "6 F at 1.92 Å [CrF₆ octahedron]", "F": "1 Cr at 1.92 Å and 5 Fr (1 at 2.87 and 4 at 3.42 Å)"}, "lowest_mixture_of_other_formulas": [{"formula": "Fr2CrF5", "space_group": "P4/mmm", "share_of_atoms": 0.8, "formation_energy_eV_per_atom": -3.071, "structure_is_by_analogy": true}, {"formula": "FrF", "space_group": "Fm-3m", "share_of_atoms": 0.2, "formation_energy_eV_per_atom": -2.771, "structure_is_by_analogy": true}], "energy_above_that_mixture_meV_per_atom": -32}, "structure": {"cell": {"a": 9.582}, "sites": [["Fr", "4a", 0, 0, 0], ["Fr", "8c", 0.25, 0.25, 0.25], ["Cr", "4b", 0.5, 0.5, 0.5], ["F", "24e", 0.2996, 0, 0]], "relaxed_in": "r²SCAN+U (U = 1 eV on Cr)", "before_relaxation": {"source": "a guess, made by putting other elements into another crystal's structure, with its cell estimated from like compounds, by learned potentials and a fit to DFT's volumes", "space_group": "Fm-3m", "cell": {"a": 9.599}, "sites": [["Fr", "4a", 0, 0, 0], ["Fr", "8c", 0.25, 0.25, 0.25], ["Cr", "4b", 0.5, 0.5, 0.5], ["F", "24e", 0.296, 0, 0]]}}, "notes_on_the_results": {"notes": ["Another state ties with parallel spins, which are shown by convention.", "The lowest orders that were compared lie within 1 meV per magnetic atom of each other, so in this method the crystal would order only below about 10 K, if at all, unless other pairs of spins couple more strongly.", "Another structure of this formula, one built by analogy with a form of Na₃CrF₆, in space group P2_1/c, lies 2 meV per atom below the crystal, which counts as a tie, and has nearly the same volume.", "The relaxed crystal is itself among the listed phases, one built by analogy with a form of Cs₃VF₆.", "The magnetic order is undecided, since the lowest states are too close to rank with confidence.", "The gap depends on the order: in r²SCAN+U and on the same k-points, another state, with opposed spins and no net moment, has a gap that is 0.12 eV wider.", "Occupations of the d shells' natural orbitals, out of 1 for each spin, with U = 1 eV on Cr: Cr, majority 0.97 × 3, 0.24 × 2 and minority 0.20 × 2, 0.09 × 3.", "The band gap is direct, at X. Both edges of the gap belong to the majority spin. The valence bands are as high at a point near k = (0.56, 0, 0), to within 0.01 eV. Here k is in the reciprocal axes of the conventional cell."]}, "run_times": {"relaxation_and_ground_state": ["r²SCAN+U single point, 6 runs: from 11 s (10 atoms, 4×4×4 k-mesh, light settings) to 29 s (10 atoms, 6×6×6 k-mesh, spin-polarised) on 4 vCPUs, summing to 2.1 min.", "r²SCAN+U single point (20 atoms, 108 k-points, spin-polarised): 20 s on 16 vCPUs (Intel Xeon).", "r²SCAN+U relaxation (10 atoms, 4×4×4 k-mesh, spin-polarised, 5 steps): 59 s on 4 vCPUs (Intel Xeon).", "r²SCAN+U single point with band energies, 3 runs (10 atoms, spin-polarised): from 18 s (3×3×3 k-mesh, bands at 14 k-points) to 27 s (6×6×6 k-mesh, bands at 22 k-points) on 4 vCPUs, summing to 65 s.", "r²SCAN+U+SOC single point with band energies (10 atoms, 3×3×3 k-mesh, bands at 14 k-points): 2.2 min on 4 vCPUs (Intel Xeon).", "Together these used 31 vCPU-minutes."]}}